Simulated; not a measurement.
{"formula": "Ti3Se", "space_group": "Cmcm", "property": "phonon-limited electrical resistivity", "method": {"name": "Harmonic phonons and their coupling to the electrons by linear response in r²SCAN, without spin–orbit coupling, and then the Boltzmann equation, whose result our own script scales to the converged plasma energy", "program": "dft", "known_error": "In our tests it gave 0.35 to 1.6 times the measured resistivities of 37 compounds, and typically 0.85 times."}, "notes": ["The mesh of phonons stands for a supercell 12 Å wide. The electrons' smearing of 0.4 eV, with which the phonons were calculated, can hide a weak charge-density wave. For the sums over the Fermi surface, the phonons and their coupling were interpolated onto a much denser mesh.", "The resistivity that is given without an axis is the inverse of the conductivity's mean over directions, the mean free path is a mean too, and the plasma energy a root mean square.", "In our tests on 20 superconductors, λ in r²SCAN was typically 1.5 times the value inferred from experiment."], "caution": "Some of these results are doubtful; see the notes after them.", "structure": {"cell": {"a": 3.412, "b": 9.527, "c": 8.015}, "sites": [["Ti", "4c", 0, 0.0547, 0.25], ["Ti", "8f", 0, 0.365, 0.0398], ["Se", "4c", 0, 0.769, 0.25]], "relaxed_in": "r²SCAN", "starting_structure": "a calculated one from the Alexandria database"}, "values": {"resistivity_300K_microohm_cm": 87, "resistivity_by_axis_300K_microohm_cm": {"a": 89, "b": 88, "c": 84}, "resistivity_rise_300K_percent_per_K": 0.38, "resistivity_77K_microohm_cm": 11, "resistivity_of_8nm_wire_along_best_of_three_axes_300K_microohm_cm": 110, "current_weighted_mean_free_path_300K_nm": 3.0, "drude_lifetime_300K_fs": 11, "electronic_thermal_conductivity_by_wiedemann_franz_300K_W_per_m_K": 8.4, "plasma_energy_eV": 2.3, "plasma_energy_by_axis_eV": {"a": 2.2, "b": 2.3, "c": 2.3}, "root_mean_square_fermi_speed_1e6_m_per_s": 0.22, "states_of_both_spins_at_fermi_level_per_eV_per_atom": 0.69, "electron_phonon_coupling_lambda": 0.46, "transport_electron_phonon_coupling": 0.45, "phonon_energy_below_which_half_of_the_transport_coupling_lies_meV": 22, "phonon_energy_below_which_half_of_the_resistivity_at_77K_lies_meV": 16}, "ground_state": {"method": "r²SCAN", "program": "dft", "energy_above_hull_meV_per_atom": 3, "magnetic_order": "none"}, "notes_on_the_results": {"notes": ["In μΩ cm, the resistivity is 1207 times the transport coupling, λ_tr, over the square of the plasma energy in eV, times 0.93 for how fully 300 K excites the phonons, and times 0.90 for the rest: the current favours the states that scatter least, and the bands change within kT of the Fermi level. The rise with temperature and the value at 77 K are by Ziman's formula, which at 77 K lay 10 to 80% above the full Boltzmann equation in our tests.", "The mean free path is so short that a real crystal's resistivity would begin to saturate, below the value given. The wire is a square one along b, the best of three directions at right angles, whose walls scatter every electron diffusely. Wires in other directions may differ: in our two tests on cubic metals, they gave up to 7% more in NiAl, and about twice as much in ReO₃.", "The mean free path isn't scaled to the converged plasma energy, and its convergence with the mesh for the Fermi surface wasn't checked. With an eighth of the points on the mesh for the Fermi surface, the resistivity comes out within 1%, and the wire's differs by 1%. The density of states on the mesh for the Fermi surface is 4% above the converged one, so λ is probably about as much too high. The figure that is given for the states at the Fermi level is the converged one, and not the mesh's. The phonons' own mesh wasn't refined. At q = (0, 0, 0.5), q = (0, 1, 0.5) and q = (0.5, 0.5, 0) in the reciprocal axes of the cell that is given, where a distortion would double the primitive cell, the phonons are merely interpolated, so an instability there could be missed."]}, "run_times": {"this_property": ["r²SCAN single point, 2 runs (8 atoms): 4 s (80 k-points) and 17 s (648 k-points) on 4 vCPUs (Intel Xeon 6975P-C).", "r²SCAN relaxation (8 atoms, 288 k-points, 2 steps): 16 s on 4 vCPUs (AMD EPYC).", "r²SCAN DFPT electron–phonon coupling with its ground state, Boltzmann resistivity and Eliashberg equations (8 atoms, 324 k-points, 12-point q-mesh, 6,144-point fine k- and q-mesh): 21 min on 60 vCPUs (AMD EPYC).", "Together these used 21 vCPU-hours."]}}